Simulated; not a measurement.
{"formula": "Sc2Pt3Zn2", "space_group": "C2/m", "property": "optical response and colour of a metal", "method": {"name": "r²SCAN", "program": "dft", "known_error": "In our tests on 21 metals, its reflectance near 633 nm missed the measured one by 4 percentage points in the median, but by 19 to 28 in copper, TiN and AuAl₂, and in an earlier test by 38 in VN."}, "notes": ["The spectrum is that of independent particles, without local fields or spin–orbit coupling. The free electrons' damping isn't calculated, but taken as 0.1 eV. The transitions between bands are smeared by 0.1 eV, and their lifetimes, which would smooth peaks and dips, are left out.", "A reflectance is a flat surface's at normal incidence, and the colour is that of its mirror reflection in daylight. They and ε are means over polarisations. The film is free-standing and has that mean ε, and the sunlight is AM1.5G. The sphere is far smaller than the wavelength, and a value for a range is a mean over photon energy.", "The lowest plasmon is taken as the first energy at which ε₁ rises through zero with an ε₂ under 2, or under 5 if that zero is sharp. The strongest peak of energy loss can lie far higher. Over 8 eV ε₁ often grazes zero, so the plasmon can be many eV wide, and another zero could have counted. Its energy hasn't been tested against measurement."], "values": {"unscreened_plasma_energy_of_free_electrons_eV": 4.36, "least_unscreened_plasma_energy_over_polarisations_eV": 3.66, "polarisation_of_plasmon_and_onset": "in the direction in which the crystal conducts best", "lowest_plasmon_eV": 11.67, "interband_onset_eV": null, "reflectance_percent": {"450 nm": 42, "550 nm": 55, "633 nm": 58, "650 nm": 57}, "permittivity_at_633_nm": {"ε1": -3.6, "ε2": 20}, "interband_ε2": {"0.5 eV": 48, "0.75 eV": 33, "1 eV": 28, "1.25 eV": 28, "1.5 eV": 24, "2 eV": 19, "3 eV": 9.2, "5 eV": 13}, "plasmonic_quality_−ε1/ε2_at_633_nm": 0.18, "colour_CIELAB": {"L*": 79, "a*": -1, "b*": 13, "C*": 13}, "sunlight_absorbed_by_an_opaque_piece_percent": 43, "daylight_through_a_10_nm_film_percent": 29, "width_of_hyperbolic_range_eV": 0.0, "absorption_of_a_small_sphere_in_water_um2_per_um3": {"400 to 700 nm": 21, "700 to 1350 nm": 5.4}, "mean_interband_ε2_from_800_to_2500_nm": 31}, "structure": {"cell": {"a": 7.834, "b": 4.621, "c": 7.481, "beta": 119.64}, "sites": [["Sc", "4i", 0.4161, 0, 0.1653], ["Pt", "2a", 0, 0, 0], ["Pt", "4i", 0.2008, 0, 0.74], ["Zn", "4i", 0.19, 0, 0.3951]], "relaxed_in": "r²SCAN", "starting_structure": "a calculated one from the Alexandria database"}, "ground_state": {"method": "r²SCAN", "program": "dft", "energy_above_hull_meV_per_atom": 49, "magnetic_order": "none"}, "notes_on_the_results": {"notes": ["The free electrons' plasma energy is 4.36 eV (5.2 at 53° from c, 4.0 along b and 3.7 at 23° from a). The plasmon is given for light polarised in the direction in which the crystal conducts best. That polarisation's ε₁ first rises through zero at 2.78 eV, but with an ε₂ of 8.8 that is too damped to count as a plasmon. The lowest zero that is sharp, or has little loss, is the plasmon at 11.67 eV.", "Up to 8 eV, the mean ε₂ of the transitions between bands has a local peak of 14 at 4.7 eV. For light polarised in the direction in which the crystal conducts best, the ε₂ of the transitions between bands is already over 1 at 0.3 eV, the lowest energy that is looked at, so no onset is given. A clear window, in which it stays under 1 just above the plasmon, is looked for only where the plasmon lies under 5 eV.", "At 633 nm, depending on the polarisation, the reflectance runs from 55 to 61%, a contrast of 7 points by the unrounded values.", "The absorption of a small sphere of it in water has no strong, clear peak between 0.5 and 5 eV. The sphere's plasmon needs ε₁ near −3.5 and a small ε₂.", "From 0.84 eV to 1.94 eV, ε₁ is negative for one polarisation and positive for another, and that is the widest of several such stretches. But to count as hyperbolic it has to be larger in size than ε₂ in both, and no such range is 0.05 eV wide. Within that stretch it comes nearest at 1.04 eV, where ε is −20 + 28i at 49° from c and 7.8 + 36i at 19° from a."]}, "run_times": {"this_property": ["r²SCAN single point with independent-particle optics (7 atoms, 576 k-points, 144-point k-mesh for the optics, 112 bands, k·p interpolation between the k-points): 78 s on 4 vCPUs (AMD EPYC)."]}}